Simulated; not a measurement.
{"step": "IrF6* → IrF5* + F*", "covered_by": "NH*, 6 in the cell, or 5.8 a nm²", "face": "Ir(111)", "about": "Part of a network of reactions for the thermal atomic layer deposition of Ir on itself. The slab was cut from the crystal at rev-vdW-DF2's lattice (a = 3.859 Å), and is 11.1 Å thick, with its lowest 67% of atoms held. In rev-vdW-DF2's tests of this slab with Cl, CO and an adatom, a finer k-mesh than the energies' moved an energy of adsorption by up to 0.02 eV (1.0%), a wider cell (where the site was the same) by 0.05 eV (2.3%), and more held layers by 0.06 eV (2.9%), where the percentages are of those energies' mean size.", "method": "Plane-wave PAW DFT in our DFT code. rev-vdW-DF2 made the structures and vibrations, from starts that learned potentials proposed, and r²SCAN+rVV10, optB88-vdW and RPBE are single points on those structures. optB88-vdW is close kin to rev-vdW-DF2, so their agreement shows little. RPBE has no dispersion, so it binds large fragments too weakly, to the slab and to each other. A star marks what is adsorbed. Energies are electronic, with no zero-point energy unless they say so. PET-MAD ran with D3 dispersion. The slab is Ir96, with its lowest 64 atoms held, in a cell of 1.03 nm² by 27.5 Å, with a dipole correction. Its k-mesh is 2×2 shifted for structures and 3×3 shifted for energies, which are extrapolated from a Gaussian smearing of 0.2 eV. Each energy had a search for lower electronic states. rev-vdW-DF2's also tested for a magnet, and the other methods have spin only where it found one. In a bond or a structure the slab's atoms are marked (s) and the layer's (l), and z is from the slab's highest atom under the layer alone. Atoms count as bonded within 1.22 times the sum of their covalent radii plus 0.1 Å, and hollows of different stacking aren't told apart. Wavenumbers are with the slab held still, so by the reduced mass the stretch of a bond to one of its atoms is too low, by up to about half where that atom is much the lighter. The layer is held still too, so the stretch of a heavy atom's bond to one of its light atoms can be several times too low. The layer's copies are spectators, and whatever the equation names is added to them. Every structure has that same count, which stay whole on the slab but are arranged anew, and its energy is taken against the layer alone, as its own search arranged it, which needn't be the lowest way. What is added can squeeze the spectators into the rest of a small cell, which can cost more than on a wide face at this coverage. Only a metal atom that is added, bare or in a complex, may bond to spectators, and not if one of its ligands is their like. Any other bond to one counts as another species, and so as another step. Whether such a layer would form, or last at a process's temperature, isn't tested here. Each reactant and product is at its lowest found, in a cell of its own with the whole layer. But IrF6* was sought by landing the free molecule, so a lower form may lie behind a barrier. A path may pass through such a form, and the values still count from the given one.", "the_layer_alone_in_rev-vdW-DF2": {"copies_by_their_bonds": {"N to 3 Ir": 6}}, "search": "The learned potential PET-MAD began 18 scans and 40 guesses with the bonds half made, tried tops in 64 further arrangements of the spectators, and refined the lowest. DFT tried 3 of its lowest paths, and a lower one may exist. Moves between sites, of the spectators too, are taken to be faster than the step.", "known_errors": ["Against 15 barriers of small molecules on Ru, Rh, Ir and NiAl, derived from measurements (three are those of functionals that match molecular beams, one of them RPBE), the mean absolute error was 0.41 eV (46% of the mean size) in rev-vdW-DF2, 0.50 (55%) in r²SCAN+rVV10, 0.35 (39%) in optB88-vdW and 0.16 (18%) in RPBE. On average rev-vdW-DF2 put the 7 from the gas 0.56 eV (77%) too low, the 5 splittings on the surface 0.29 eV (31%) too low and the 3 recombinations 0.28 eV (22%) too high. In rev-vdW-DF2, 29 differences between them of over 0.2 eV (0.87 on average) were 58% off, and 86% had the right sign. So rev-vdW-DF2 missed our pass mark (0.2 eV and 25%, with differences under 50% off and 85% right in sign). RPBE met it. Trends between faces are barely tested. No measured case had a halogen, a precursor or a large ligand, or was on Mo or a silicide.", "In all 26 whole reactions that were checked against tabulated enthalpies (of metal halides, carbonyls and RuO₄), all four methods put the way from the gaseous precursor to the film too far uphill, by a mean 1.6 to 1.9 eV a molecule (47% to 57% of the mean size). Their spread doesn't show this error, and how it's shared among the steps is unknown.", "That check is of clean faces. Among spectators only two values were checked, water's binding among O on Ru and CO's barrier to burning among O on Rh (with 0.44 of a layer, against the measured 0.5), and the mean absolute error was 0.18 eV (20% of the mean size) in rev-vdW-DF2, 0.33 (37%) in r²SCAN+rVV10, 0.18 (21%) in optB88-vdW and 0.27 (30%) in RPBE. These are too few for a pass.", "A lower arrangement may exist. A fragment that is no step's reactant has seldom had such a start.", "Of 161 random states and tops on covered faces, a search twice as long from another seed found one lower by over 0.1 eV for 29 (18%), by 1.12 eV at most, and only a higher one for 25. It found one for 1 of the 2 that had none.", "In 14 random cases with no spin in the narrower cells, VASP's r²SCAN+rVV10 gave the saddles' heights over their two ends within 0.008 eV of this program's on average (1.0% of their mean size), and 0.04 eV at worst."], "outcome": "The top is a saddle that was converged on DFT's forces, with a negative curvature along its mode. DFT relaxations from its two sides gave the structures before and after it. Those could stop at 0.05 eV/Å, so either may be a shelf and no true minimum.", "top_above_the_reactants_eV": {"covered": {"rev-vdW-DF2": 0.51, "r²SCAN+rVV10": 0.52, "optB88-vdW": 0.54, "RPBE": 0.75, "range": "0.24 eV, 41% of their mean size (0.03 eV without RPBE)"}, "clean": {"rev-vdW-DF2": 0.17, "r²SCAN+rVV10": 0.16, "optB88-vdW": 0.18, "RPBE": 0.47}}, "top_above_the_free_molecule_eV": {"covered": {"rev-vdW-DF2": -2.78, "r²SCAN+rVV10": -3.42, "optB88-vdW": -2.99, "RPBE": -1.12, "range": "2.30 eV, 89% of their mean size (0.64 eV without RPBE)", "signs": "agree"}, "clean": {"rev-vdW-DF2": -2.17, "r²SCAN+rVV10": -2.75, "optB88-vdW": -2.34, "RPBE": -0.74}}, "rise_of_the_top_from_the_clean_face_eV": {"rev-vdW-DF2": -0.61, "r²SCAN+rVV10": -0.67, "optB88-vdW": -0.64, "RPBE": -0.38, "range": "0.29 eV, 50% of their mean size (0.06 eV without RPBE)", "signs": "agree"}, "entrance": "PET-MAD pressed the molecule through the layer onto the slab and lifted it off in several ways, and DFT relaxed only the highest point of the lowest one or two, with the height of its centre held and springs that keep its bonds from stretching far, which can raise it. A point whose layer then moved by over 0.8 Å is passed over, so the easiest way in may be lower. It lay 2.5 Å from the slab, and at -2.18 eV against the free molecule in rev-vdW-DF2. So no clear barrier over the gas was seen, but the potential may hide one further in. In rev-vdW-DF2 it takes 0.9 eV/Å to hold it there, so it's on a steep slope, and the top lies elsewhere.", "rates": {"about": "By transition-state theory, at kT/h over the highest in free energy of the top and the two sides, with no tunnelling, diffusion or count of equivalent paths. Where two fragments meet, a constant is per site, and is to be multiplied by both coverages. The adsorbate's atoms vibrate harmonically on a rigid slab, with imaginary modes and those under 50 cm⁻¹ raised to that, which understates the entropy of what is loosely bound. They leave out the layer's own vibrations and the entropy of its arrangements. The products apart have no energy here, so no rise to them is counted.", "°C": [200, 300, 400], "forward": {"rev-vdW-DF2_zero_point_change_to_the_top_eV": -0.01, "rev-vdW-DF2_prefactor_over_the_top_at_300_°C_per_s": "1.8e+12", "log10_rate_constant_per_s": {"rev-vdW-DF2": [7.0, 7.9, 8.6], "r²SCAN+rVV10": [6.8, 7.8, 8.5], "optB88-vdW": [6.6, 7.6, 8.3], "RPBE": [4.3, 5.7, 6.7], "range": [2.7, 2.2, 1.9], "range_without_RPBE": [0.4, 0.3, 0.3]}}, "from_the_gas": {"about": "Of an ideal gas that is trapped at every collision, and then either leaves or takes this step, on 15 sites a nm². It assumes a free way to where the path begins, which may be a ready hole in the layer, so the real chance may be orders of magnitude lower.", "collisions_per_site_and_s_at_10_Pa": [4600.0, 4200.0, 3900.0], "log10_chance_per_collision_if_the_way_in_is_free": {"rev-vdW-DF2": [0.0, 0.0, 0.0], "r²SCAN+rVV10": [0.0, 0.0, 0.0], "optB88-vdW": [0.0, 0.0, 0.0], "RPBE": [0.0, 0.0, 0.0], "range": [0.0, 0.0, 0.0], "range_without_RPBE": [0.0, 0.0, 0.0]}}}, "in_rev-vdW-DF2": {"apart": {"IrF6*": "F to 1 Ir (×3)"}, "along_the_path": {"before": {"eV_against_the_top_on_the_structures_mesh": -0.12, "parting_Ir1–F2_Å": 2.17, "bonded": "Ir to 1 Ir; F to 1 Ir (×3)"}, "top": {"eV_against_the_top_on_the_structures_mesh": 0.0, "parting_Ir1–F2_Å": 2.65, "bonded": "Ir to 1 Ir; F to 1 Ir (×3)"}, "after": {"eV_against_the_top_on_the_structures_mesh": -0.14, "parting_Ir1–F2_Å": 3.3, "bonded": "Ir to 1 Ir; F to 1 Ir (×3)"}}, "at_the_top": {"bonds_to_the_slab_Å": {"Ir1–Ir(s)": [2.59], "F2–Ir(s)": [2.01], "F4–Ir(s)": [2.13], "F6–Ir(s)": [2.14]}, "own_bonds_Å": {"Ir1–F3": 1.91, "Ir1–F4": 2.15, "Ir1–F5": 1.91, "Ir1–F6": 2.15, "Ir1–F7": 1.91}, "bader_charge_e": -1.68, "bader_charges_e": {"Ir1": 1.7, "F2": -0.59, "F3": -0.54, "F4": -0.59, "F5": -0.54, "F6": -0.59, "F7": -0.52}, "work_function_eV": {"the_layer_alone": 3.56, "with_it": 5.63}, "wavenumbers_cm-1": "108i 56 59 105 115 119 129 179 181 211 226 240 271 302 307 387 392 458 555 569 586", "to_the_nearest_spectators_Å": ["F5–H(l) 2.64", "F6–N(l) 3.01", "F2–N(l) 3.07"], "structure_Å": "Ir1 0.00 0.00 2.41; F2 1.32 -2.21 1.79; F3 1.70 -0.12 3.26; F4 -2.08 0.02 1.87; F5 -0.73 -1.54 3.27; F6 0.98 1.83 1.86; F7 -0.77 1.32 3.57; Ir(s) 0.07 -0.11 -0.17; Ir(s) 1.39 -2.45 -0.20; Ir(s) -2.61 -0.06 -0.19; Ir(s) 1.42 2.21 -0.19; H(l) -2.61 -3.02 2.15; N(l) -1.19 3.78 1.11; N(l) 4.04 -0.97 1.12"}}, "run_times": ["a search for a fragment's layers with the learned potential PET-MAD (136 atoms): 1,955 s on 16 vCPUs (AMD EPYC).", "anneals by molecular dynamics, and relaxations with a learned potential, and not DFT (108 atoms): 122 s on one shared H100.", "relaxations with a learned potential, and not DFT (108 atoms): 1 s on one shared H100.", "rev-vdW-DF2 relaxation of a slab in our DFT code, 5 runs (108 atoms): 86 to 110 s each on 16 vCPUs (AMD EPYC, Intel Xeon).", "rev-vdW-DF2 single point on a slab in our DFT code, with a search for lower electronic states, 3 runs (108 to 115 atoms): 45 to 699 s each on 16 vCPUs (AMD EPYC).", "a search for a fragment's poses with the learned potential PET-MAD (103 atoms): 430 s on 16 vCPUs (AMD EPYC).", "a search for a step's saddles with the learned potential PET-MAD, 2 runs (103 to 115 atoms): 902 to 1,884 s each on 16 vCPUs (AMD EPYC).", "a search for a fragment's poses among spectators with the learned potential PET-MAD (115 atoms): 1,145 s on 16 vCPUs (Intel Xeon).", "rev-vdW-DF2 search for a saddle and its ends in our DFT code, with the learned potential PET-MAD choosing the steps (115 atoms): 1,157 s on 16 vCPUs (AMD EPYC).", "r²SCAN+rVV10 single point on a slab in our DFT code, with a search for lower electronic states, 2 runs (108 to 115 atoms): 196 to 456 s each on 16 vCPUs (AMD EPYC).", "optB88-vdW single point on a slab in our DFT code, with a search for lower electronic states, 2 runs (108 to 115 atoms): 63 to 119 s each on 16 vCPUs (AMD EPYC).", "RPBE single point on a slab in our DFT code, with a search for lower electronic states, 2 runs (108 to 115 atoms): 55 to 78 s each on 16 vCPUs (AMD EPYC).", "rev-vdW-DF2 force constants of an adsorbate by finite differences in our DFT code, 2 runs (115 atoms): 466 to 945 s each on 16 vCPUs (Intel Xeon)."]}